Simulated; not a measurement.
{"step": "Ru(dmpd)2* + O* → Ru(dmpd)* + CH3C(CH2)CHC(CH3)CH2O*", "abbreviations": {"dmpd": "2,4-dimethylpentadienyl, C7H11"}, "face": "Ru(0001)", "about": "Part of a network of reactions for the thermal atomic layer deposition of Ru on itself. The slab was cut from the crystal at rev-vdW-DF2's lattice (a = 2.711, c = 4.276 Å), and is 6.4 Å thick, with its lowest 50% of atoms held. In rev-vdW-DF2's tests of this slab with Cl, CO and an adatom, a finer k-mesh than the energies' moved an energy of adsorption by up to 0.01 eV (0.5%), a wider cell (where the site was the same) by 0.01 eV (0.6%), and more held layers by 0.07 eV (3.3%), where the percentages are of those energies' mean size.", "method": "Plane-wave PAW DFT in our DFT code. rev-vdW-DF2 made the structures and vibrations, from starts that learned potentials proposed, and r²SCAN+rVV10, optB88-vdW and RPBE are single points on those structures. optB88-vdW is close kin to rev-vdW-DF2, so their agreement shows little, and RPBE has no dispersion, so it binds large fragments too weakly. A star marks what is adsorbed. Each fragment is alone in its cell on a clean face, where a film that grows is crowded and rough. Energies are electronic, with no zero-point energy unless they say so. The slab is Ru100, with its lowest 50 atoms held, in a cell of 1.59 nm² by 27.5 Å, with a dipole correction. Its k-mesh is 2×2 shifted for structures and 3×3 shifted for energies, which are extrapolated from a Gaussian smearing of 0.2 eV. Each energy had a search for lower electronic states. rev-vdW-DF2's also tested for a magnet, and the other methods have spin only where it found one. Wavenumbers are with the slab held still, so by the reduced mass the stretch of a bond to one of its atoms is too low, by up to about half where that atom is much the lighter. Reactants and products are each at their lowest found, and apart, from runs that aren't among those timed here. For a metal complex that any cycle doses, a whole silane, H2, O2, O3 and N2O, that is only among the forms in which it lands from the gas. Atoms count as bonded within 1.22 times the sum of their covalent radii plus 0.1 Å, and hollows of different stacking aren't told apart.", "search": "The learned potential PET-MAD began 64 scans, and refined the lowest. Another learned potential climbed from 32 copies of the lowest tops. A second search began from a low pose of Ru(dmpd)2* that DFT had relaxed. DFT tried 7 of the lowest paths, and a lower one may exist. Moves between sites and conformers are taken to be faster than the step. One calculator jumped between all these structures, which is the likely cause of any warning on its trajectory's energy.", "known_errors": ["Against 15 barriers of small molecules on Ru, Rh, Ir and NiAl, derived from measurements (three are those of functionals that match molecular beams, one of them RPBE), the mean absolute error was 0.41 eV (46% of the mean size) in rev-vdW-DF2, 0.50 (55%) in r²SCAN+rVV10, 0.35 (39%) in optB88-vdW and 0.16 (18%) in RPBE. On average rev-vdW-DF2 put the 7 from the gas 0.56 eV (77%) too low, the 5 splittings on the surface 0.29 eV (31%) too low and the 3 recombinations 0.28 eV (22%) too high. In rev-vdW-DF2, 29 differences between them of over 0.2 eV (0.87 on average) were 58% off, and 86% had the right sign. So rev-vdW-DF2 missed our pass mark (0.2 eV and 25%, with differences under 50% off and 85% right in sign). RPBE met it. Trends between faces are barely tested. No measured case had a halogen, a precursor or a large ligand, or was on Mo or a silicide.", "In all 26 whole reactions that were checked against tabulated enthalpies (of metal halides, carbonyls and RuO₄), all four methods put the way from the gaseous precursor to the film too far uphill, by a mean 1.6 to 1.9 eV a molecule (47% to 57% of the mean size). Their spread doesn't show this error, and how it's shared among the steps is unknown.", "A random 162 steps were searched again on PET-MAD alone, about three times as hard and from another seed. In rev-vdW-DF2 its top was over 0.1 eV lower (about 14% of a typical barrier) in 24, and that much higher in 11. Only 10 of the lower ones were converged saddles that lead to the products, and those were at most 0.5 eV lower.", "As a test of the program alone, VASP made r²SCAN+rVV10 single points on the same structures for 1099 steps of smaller fragments without spin. Its barriers differed from our DFT code's by a mean 0.004 eV (0.6% of their mean size), and by at most 0.03."], "outcome": "On the lowest proposed path DFT couldn't converge this step's saddle, so the barrier is only an estimate, which may be too high or too low. The top is no stationary point: DFT relaxed it with its reacting coordinates held where PET-MAD's path was highest, and with springs on any other bond within the adsorbate that was about to part. ", "reaction_energy_eV": {"rev-vdW-DF2": -1.88, "r²SCAN+rVV10": -2.07, "optB88-vdW": -1.67, "RPBE": -0.99, "range": "1.08 eV, 65% of their mean size (0.40 eV without RPBE)", "signs": "agree"}, "in_rev-vdW-DF2": {"apart": {"Ru(dmpd)2*": "C to 1 Ru (×2); C to 3 Ru", "O*": "O to 3 Ru", "Ru(dmpd)*": "Ru to 4 Ru; C to 1 Ru; C to 3 Ru", "CH3C(CH2)CHC(CH3)CH2O*": "C to 3 Ru; C to 1 Ru (×2); C to 2 Ru; O to 2 Ru"}, "at_the_top": {"bonds_to_the_slab_Å": {"C20–Ru(s)": [2.21], "H21–Ru(s)": [1.97], "H26–Ru(s)": [1.92], "C28–Ru(s)": [2.19], "C31–Ru(s)": [2.15], "H32–Ru(s)": [1.93], "O38–Ru(s)": [2.0, 2.01, 2.01]}, "own_bonds_Å": {"Ru1–C2": 2.18, "Ru1–C5": 2.26, "C2–C5": 1.43, "C5–C6": 1.5, "Ru1–C10": 2.28, "C5–C10": 1.43, "Ru1–C12": 2.21, "C10–C12": 1.43, "Ru1–C13": 2.17, "C12–C13": 1.44, "C12–C16": 1.51, "Ru1–C20": 2.25, "Ru1–H21": 1.89, "C20–H21": 1.21, "C20–C23": 1.44, "C23–C24": 1.5, "C24–H26": 1.16, "C23–C28": 1.44, "Ru1–C30": 2.22, "C28–C30": 1.52, "Ru1–C31": 2.3, "C30–C31": 1.46, "Ru1–H32": 1.84, "C31–H32": 1.27, "C30–C34": 1.52}, "bader_charge_e": -1.11, "bader_charges_e": {"Ru1": 0.63, "C2": -0.12, "C5": -0.05, "C6": 0.01, "C10": -0.09, "C12": -0.07, "C13": -0.11, "C16": 0.02, "C20": -0.3, "C23": -0.06, "C24": -0.04, "C28": -0.11, "C30": -0.07, "C31": -0.32, "C34": 0.03, "O38": -0.9}, "work_function_eV": {"clean": 5.29, "with_it": 4.07}, "d_band_centre_of_the_bonded_atoms_when_clean_eV": -1.46, "largest_move_of_a_slab_atom_Å": 0.12, "wavenumbers_cm-1": "36 42 58 68 86 115 126 148 163 175 205 209 216 227 239 247 258 262 279 291 321 353 356 360 370 381 388 399 410 425 431 442 450 461 491 500 544 561 579 587 623 716 751 781 803 834 849 854 860 891 895 917 932 953 965 971 978 990 998 1002 1006 1008 1012 1044 1063 1092 1131 1175 1202 1239 1257 1270 1277 1332 1339 1347 1350 1354 1357 1365 1375 1384 1413 1417 1425 1429 1430 1436 1438 1441 1478 1484 1528 1727 2294 2904 2910 2914 2916 2966 2968 2971 2972 2985 3009 3018 3023 3024 3025 3035 3044 3065 3102 3121"}}, "notes": ["Ru(dmpd)2* is taken as it lands from the gas, with no full bond from its Ru to the slab. A form with one may be much lower, and may be the one in which it lands on another face.", "Whatever has over nine atoms other than H is in a wider cell than the rest. Each energy is taken against its own cell's clean slab."], "run_times": ["a search for a fragment's poses with the learned potential PET-MAD (137 atoms): 585 s on 16 vCPUs (AMD EPYC).", "a search for a step's saddles with the learned potential PET-MAD, 2 runs (138 atoms): 6,190 to 6,527 s each on 16 vCPUs (AMD EPYC).", "rev-vdW-DF2 search for a saddle and its ends in our DFT code, with the learned potential PET-MAD choosing the steps, 2 runs (138 atoms): 17,086 to 17,409 s each on 16 vCPUs (AMD EPYC).", "rev-vdW-DF2 relaxation of a slab in our DFT code (100 atoms): 82 s on 16 vCPUs (AMD EPYC).", "rev-vdW-DF2 single point on a slab in our DFT code, with a search for lower electronic states, 3 runs (100 to 138 atoms): 43 to 1,908 s each on 16 vCPUs (AMD EPYC, Intel Xeon).", "r²SCAN+rVV10 single point on a slab in our DFT code, with a search for lower electronic states, 2 runs (100 to 138 atoms): 330 to 1,078 s each on 16 vCPUs (AMD EPYC, Intel Xeon).", "optB88-vdW single point on a slab in our DFT code, with a search for lower electronic states, 2 runs (100 to 138 atoms): 94 to 400 s each on 16 vCPUs (AMD EPYC, Intel Xeon).", "RPBE single point on a slab in our DFT code, with a search for lower electronic states, 2 runs (100 to 138 atoms): 73 to 158 s each on 16 vCPUs (AMD EPYC, Intel Xeon).", "searches for saddles and their ends with a learned potential, and not DFT (138 atoms): 30 s on one shared H100.", "rev-vdW-DF2 force constants of an adsorbate by finite differences in our DFT code, 7 runs (138 atoms): 1,384 to 3,038 s each on 16 vCPUs (AMD EPYC, Intel Xeon)."]}